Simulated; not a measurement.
{"formula": "Sr2AuBi", "space_group": "Fm-3m", "property": "large polarons", "method": {"name": "r²SCAN+rVV10, by Fröhlich's model and Feynman's solution of it, from the band masses, the Born charges and the vibrations at Γ, with the response to a field in r²SCAN", "program": "dft", "known_error": "In our tests on six simple semiconductors and halides, the electrons' coupling lay within 20% of the value that follows from measurements in five (listed by Devreese, arXiv:cond-mat/0004497) and was half of it in CuCl (whose measured phonon we took from memory), and holes, edges of d or f bands and compounds of Pb, Bi or Po weren't tested."}, "notes": ["Spin–orbit coupling is left out. Where an edge is made of the levels of Au or Bi, other than s levels, it can change that carrier's mass severalfold, and the other values change with the mass.", "Masses are in electron masses, at the polar phonons' energy from each band edge, and α is the Fröhlich coupling. The model leaves out short-range forces, which can trap a carrier whatever its α.", "Here k is in the reciprocal vectors of the cell that is given.", "The remaining notes are on the crystal's structure and ground state.", "Without spin–orbit coupling, the gap in r²SCAN+rVV10 of a compound of Pb, Bi or Po can be far wider than the real one, as it is in PbTe and Bi₂Te₃.", "With spin–orbit coupling a gap in r²SCAN+rVV10 is usually too narrow, so it needn't be nearer the real one than the gap without."], "caution": "Some of these results are doubtful; see the notes after them.", "structure": {"cell": {"a": 7.91}, "sites": [["Sr", "8c", 0.25, 0.25, 0.25], ["Au", "4a", 0, 0, 0], ["Bi", "4b", 0.5, 0.5, 0.5]], "relaxed_in": "r²SCAN+rVV10", "starting_structure": "a calculated one from the Materials Project"}, "values": {"electron_frohlich_coupling": 0.224, "electron_polaron_binding_meV": 3.3, "electron_polaron_mass_m_e": 0.15, "hole_frohlich_coupling": 0.195, "hole_polaron_binding_meV": 2.9, "hole_polaron_mass_m_e": 0.15, "mean_longitudinal_polar_phonon_meV": 15}, "ground_state": {"method": "r²SCAN+rVV10", "program": "dft", "energy_above_hull_meV_per_atom": 39, "magnetic_order": "none"}, "notes_on_the_results": {"notes": ["ε∞ is 21.92 and ε₀ is 32.5, and 1/ε∞ − 1/ε₀, as a mean over directions, is 0.0149. The longitudinal polar modes that screen most lie at about 15 meV.", "Electrons, at a point near k = (0.41, 0, 0): the conductivity mass is 0.14, and α uses ⟨√m⟩² = 0.24. Summed over the polar modes, α is 0.22, and with a mean phonon of 15 meV the length √(ħ/2mω) is 32.8 Å. The polaron is bound by 3.3 meV, and its mass is 0.15. With the band's anisotropy, the coupling is taken to add to the polaron's mass as α = 0.36 would in a round band. By direction and band, the masses run from about 0.052 to 0.89 or more, so one mass stands for them only roughly. Another valley at L, 0.15 eV further from the gap, is left out.", "Holes, at L: the conductivity mass is 0.14, and α uses ⟨√m⟩² = 0.18. Summed over the polar modes, α is 0.19, and with a mean phonon of 15 meV the length √(ħ/2mω) is 37.6 Å. The polaron is bound by 2.9 meV, and its mass is 0.15. With the band's anisotropy, the coupling is taken to add to the polaron's mass as α = 0.28 would in a round band. By direction and band, the masses run from about 0.087 to 2.5 or more, so one mass stands for them only roughly.", "With so narrow a calculated gap, ε∞ and a light band's mass can be far off, and the polarons' values with them."]}, "run_times": {"this_property": ["r²SCAN+rVV10 finite-difference Γ-point phonons with their ground state (4 atoms, 7×7×7 k-mesh): 21 s on 4 vCPUs (AMD EPYC).", "r²SCAN DFPT permittivity and Born charges with their ground state (4 atoms, 7×7×7 k-mesh, 11×11×11 k-mesh for the density and further k-points of its own for the field's response): 1.7 min on 4 vCPUs (Intel Xeon Platinum 8259CL).", "r²SCAN+rVV10 single point with band energies, 5 runs (4 atoms, 6×6×6 k-mesh): from 5 s (bands at 3 k-points) to 10 s (bands at 50 k-points) on 4 vCPUs (Intel Xeon), summing to 36 s.", "Together these used 11 vCPU-minutes."]}}